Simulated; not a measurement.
{"formula": "FeI3Br4", "space_group": "Imm2", "property": "band gap", "method": {"name": "HSE06, without phonons or spin–orbit coupling, but for the values that name the coupling", "program": "dft", "known_error": "In our tests on 44 magnetic insulators of 3d metals, HSE06 missed the measured gap, mostly an edge of absorption, by 0.7 eV on average, and was usually too wide."}, "notes": ["Whether the gap is direct is judged in the zone of the magnetic cell, which is twice as large as the crystal's primitive cell and folds its bands.", "That is with the moments along c, and is only an estimate, since a magnet's band edges may be other states in the two methods.", "The remaining notes are on the crystal's structure and ground state.", "r²SCAN+U+rVV10 can choose the wrong magnetic order, or give one to a crystal that really has none."], "structure": {"cell": {"a": 9.115, "b": 10.868, "c": 6.445}, "sites": [["Fe", "2a", 0, 0, 0], ["I", "2b", 0, 0.5, 0.1053], ["I", "4d", 0, 0.3126, 0.3946], ["Br", "4c", 0.2059, 0, 0.2099], ["Br", "4d", 0, 0.1854, 0.7984]], "relaxed_in": "r²SCAN+U+rVV10 (U = 2.5 eV on Fe)", "starting_structure": "a calculated one from the Alexandria database"}, "values": {"band_gap_eV": 1.78, "gap_type": "indirect", "least_direct_gap_eV": 1.81, "band_gap_with_spin_orbit_eV": 1.68, "sizes_of_the_largest_moments_within_atomic_spheres_μB": {"Fe": 3.88, "Br": 0.16}}, "ground_state": {"method": "r²SCAN+U+rVV10", "program": "dft", "energy_above_hull_meV_per_atom": 132, "band_gap_eV": 1.1, "band_gap_with_spin_orbit_eV": 0.99, "magnetic_order": "antiferromagnetic"}, "notes_on_the_results": {"notes": ["The gap with spin–orbit coupling is HSE06's, less the 0.10 eV that the coupling takes from the gap in r²SCAN+U+rVV10 on this structure."]}, "run_times": {"this_property": ["HSE06 single point with band energies (16 atoms, 18 k-points, bands at 7 k-points, spin-polarised): 83 s on 32 vCPUs (Intel Xeon)."]}}